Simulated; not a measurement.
{"formula": "Mg4TeSe2S", "space_group": "P-4m2", "property": "doping limits", "method": {"name": "r²SCAN+rVV10 supercells of the charged native defects, at one k-point, corrected for their size, and set against HSE06's band edges", "program": "VASP 6.6.1, with our DFT code for the band edges and the permittivity, and pydefect 0.10.1 for the correction", "known_error": "Where two crystals' limits differed by 0.75 eV or more, the one with the lower value had reached the higher measured carrier density in 26 of 26 p-type pairs, mostly against three oxides, and 36 of 47 n-type ones, and in wide gaps the limits can be too hopeful by 0.7 eV or more."}, "notes": ["A limit is the Fermi level at which the first of these native defects costs nothing, and says nothing of whether a dopant dissolves or is shallow.", "The remaining notes are on the crystal's structure and ground state.", "The gap in r²SCAN+rVV10 is typically 20 to 30% too narrow, by our tests."], "structure": {"cell": {"a": 4.259, "c": 11.794}, "sites": [["Mg", "2g", 0, 0.5, 0.1467], ["Mg", "2g", 0, 0.5, 0.6077], ["Te", "1a", 0, 0, 0], ["Se", "2f", 0.5, 0.5, 0.2702], ["S", "1d", 0, 0, 0.5]], "relaxed_in": "r²SCAN+rVV10", "starting_structure": "a calculated one, made by putting other elements into a structure from the Materials Project or the Crystallography Open Database and relaxing it with the learned potential PET-OMat"}, "values": {"host_band_gap_eV": 2.86, "p_type_limit_above_valence_band_eV": 0.1, "n_type_limit_below_conduction_band_eV": -0.53, "growth_for_these_limits": "the best for each doping"}, "ground_state": {"method": "r²SCAN+rVV10", "program": "our DFT code", "energy_above_hull_meV_per_atom": 48, "magnetic_order": "none"}, "notes_on_the_results": {"notes": ["The limits are from vacancies of Mg, Te, Se and S; interstitial Mg, Te, Se and S; the antisites S on Mg, Se on Mg, Te on Mg, Mg on S, Mg on Se and Mg on Te. Net charges are in brackets, with any spin. With its electrons paired, each is taken at its usual charges, or, if it has none, at growing charges of both signs, up to one that is too great for it, and beyond 4 only as far as its ions' full charges lead. Unpaired electrons are tried where one of those states has a level for them. A listed state needn't be the defect's stable one anywhere in the gap, and at a high charge may include carriers that the host traps beside it. The supercell has 48 atoms, and its images lie 9.5 Å apart. There, at one mean-value k-point, away from Γ, VASP relaxed 116 defect structures with PBEsol, and then, with r²SCAN+rVV10, each defect's best at each charge that it held. A relaxation stops, often at its first step in the second functional, once it is predicted to gain under 4 meV more in the first or 8 meV in the second, and that gain is counted. One that runs out of steps may have up to 50 meV left. The size correction (after Kumagai and Oba) uses a static permittivity of 6.8 to 6.9 by axis.", "Aligned by the mean electrostatic potential, HSE06's valence-band top lies 0.30 eV below r²SCAN+rVV10's, and its conduction-band bottom 0.03 eV above r²SCAN+rVV10's, whose gap is 2.53 eV with the supercell's settings. These values leave out spin–orbit coupling, which narrows the ground state's gap by 0.05 eV. The chemical potentials are bounded by the crystal's competing phases, calculated in our DFT code with r²SCAN+rVV10 at 0 K. Any lower form of its own formula is ignored. These energies put the crystal 48 meV per atom above its competing phases of other formulas, so it is taken as level with them, which narrows the chemical potentials' range or fixes them.", "p-type limit: 0.10 eV, counted from the valence-band top into the gap. With the Fermi level there, interstitial Mg (2+) costs nothing. This is with chemical potentials, counted from the elements at 0 K, of −1.97 eV for Mg, −0.09 eV for Te, −0.98 eV for Se and −1.43 eV for S, in equilibrium with solid MgS from the Materials Project, solid MgSe from the Materials Project, solid MgTe from the Materials Project and solid MgTe₂ from the Materials Project.", "In that growth, with the Fermi level at the valence-band top, the formation energies, in the order in which the donors would pin it, are −0.19 eV for interstitial Mg (2+), 0.92 eV for the Te vacancy (2+), 2.12 eV for Mg on Se (4+), 1.09 eV for the S vacancy (2+), 1.14 eV for Te on Mg (2+), 1.17 eV for the Se vacancy (2+), 1.90 eV for Te on Mg (3+, spin 1/2), 2.60 eV for Mg on Te (4+), 3.57 eV for Mg on S (4+), 2.74 eV for Mg on Te (3+, spin 1/2), 2.86 eV for Mg on Se (3+, spin 1/2), 3.19 eV for Mg on S (3+, spin 1/2), 2.36 eV for Se on Mg (2+), 1.29 eV for Te on Mg (+, spin 1/2), 2.74 eV for Mg on Se (2+), 3.12 eV for Mg on Te (2+), 3.34 eV for Mg on S (2+), 3.50 eV for S on Mg (2+), 2.12 eV for the Te vacancy (+, spin 1/2), 2.21 eV for the S vacancy (+, spin 1/2), 2.22 eV for interstitial Mg (+, spin 1/2), 2.33 eV for Se on Mg (+, spin 1/2), 3.20 eV for S on Mg (+, spin 1/2), 4.56 eV for Mg on Te (+, spin 1/2) and 5.16 eV for Mg on S (+, spin 1/2). Where a defect costs more at a greater charge, by these energies it never takes that charge with the Fermi level in the gap. For a lower form of Mg on Se (3+, spin 1/2) and Mg on Se (+) there is only a rough estimate from PBEsol, by which each would pin the Fermi level later. Interstitial Mg (2+) has 4 Te at 2.92 to 2.95 Å, 2 Se at 2.96 Å and 4 Mg at 3.05 Å.", "n-type limit: −0.53 eV, counted from the conduction-band bottom into the gap, and so inside the band. Only with the Fermi level there would the Mg vacancy (2−) cost nothing. In a gap this wide, the error in that edge leaves it open whether n-type doping is hindered. This is with chemical potentials, counted from the elements at 0 K, of 0.00 eV for Mg, −2.06 eV for Te, −2.95 eV for Se and −3.40 eV for S, in equilibrium with elemental Mg, solid MgS from the Materials Project, solid MgSe from the Materials Project and solid MgTe from the Materials Project.", "In that growth, with the Fermi level at the conduction-band bottom, the formation energies, in the order in which the acceptors would pin it, are 1.07 eV for the Mg vacancy (2−), 1.37 eV for the Te vacancy (2−), 0.93 eV for the Te vacancy (−, spin 1/2), 2.15 eV for the Se vacancy (2−), 3.30 eV for the Se vacancy (3−, spin 1/2), 2.26 eV for the S vacancy (2−), 2.75 eV for interstitial S (2−), 5.82 eV for S on Mg (4−), 5.85 eV for Se on Mg (4−), 5.87 eV for Mg on Se (4−), 1.49 eV for the S vacancy (−, spin 1/2), 6.07 eV for Mg on Te (4−), 4.63 eV for Mg on Se (3−, spin 1/2), 6.42 eV for Mg on S (4−), 4.85 eV for Mg on S (3−, spin 1/2), 1.63 eV for the Se vacancy (−, spin 1/2), 3.41 eV for interstitial Se (2−), 3.69 eV for Mg on Se (2−), 3.71 eV for Mg on S (2−), 5.66 eV for Se on Mg (3−, spin 1/2), 3.77 eV for Mg on Te (2−), 5.81 eV for S on Mg (3−, spin 1/2), 2.18 eV for the Mg vacancy (−, spin 1/2), 4.88 eV for Se on Mg (2−), 4.92 eV for interstitial Te (2−), 5.25 eV for S on Mg (2−), 2.68 eV for Mg on Te (−, spin 1/2), 3.35 eV for Mg on S (−, spin 1/2), 3.36 eV for Mg on Se (−, spin 1/2), 3.62 eV for interstitial S (−, spin 1/2), 3.99 eV for interstitial Se (−, spin 1/2), 4.79 eV for interstitial Te (−, spin 1/2), 6.05 eV for Se on Mg (−, spin 1/2) and 6.43 eV for S on Mg (−, spin 1/2). Where a defect costs more at a greater charge, by these energies it never takes that charge with the Fermi level in the gap. For a lower form of S on Mg (4−) and a lower form of Se on Mg (4−) there is only a rough estimate from PBEsol, by which each would pin the Fermi level later. Around the Mg vacancy (2−), its 2 nearest Se (at first 2.58 Å away) move by under 0.05 Å on average, and its 2 nearest Te (at first 2.74 Å away) move about 0.15 Å inwards.", "HSE06 often falls short in a gap this wide. DD-RSH-CAM, a hybrid whose exact exchange follows the crystal's screening in r²SCAN, puts the band edges 3.6 eV apart, by our DFT code and without spin–orbit coupling. With its edges in place of HSE06's, the same defects would give a p-type limit of 0.52 eV and an n-type limit of −0.18 eV. In our tests on four oxides and nitrides, published n-type limits lay within about 0.2 eV of DD-RSH-CAM's, and three p-type ones between the two hybrids'.", "S on Mg (4+), S on Mg (3+), Se on Mg (4+), Se on Mg (3+) and Te on Mg (4+) are left out, since each doesn't hold that charge here, and takes electrons from the valence band or from distant atoms. Mg on Te (3−) is left out, since it doesn't hold that charge here, and gives electrons to the conduction band or to distant atoms. Whether a defect holds a charge was tested only in PBEsol or r²SCAN, so a state that is left out might be held with the Fermi level between r²SCAN's band edge and HSE06's. The p-type limit lies beyond r²SCAN's own band edge, so such a state could pin the Fermi level sooner."]}, "run_times": {"this_property": ["Our DFT code, r²SCAN single point, 2 runs (8 atoms): 8 s (50 k-points) and 14 s (196 k-points) on 4 vCPUs (AMD EPYC).", "Our DFT code, r²SCAN single point with band energies, 2 runs (8 atoms, 50 k-points): 8 s (bands at 11 k-points) and 14 s (bands at 41 k-points) on 4 vCPUs (AMD EPYC).", "Our DFT code, HSE06 single point with band energies (8 atoms, 50 k-points, bands at 3 k-points): 52 s on 16 vCPUs (AMD EPYC).", "Our DFT code, r²SCAN single point with band energies (8 atoms, 147 k-points, bands at 4 k-points): 11 s on 4 vCPUs (AMD EPYC).", "Our DFT code, r²SCAN DFPT Γ-point phonons, permittivity and Born charges with their ground state (8 atoms, 100 k-points, further k-points of its own for the field's response): 35 s on 16 vCPUs (AMD EPYC).", "pydefect, finite-size charge corrections, 175 runs: 1 to 5 s each on 4 vCPUs, summing to 6.9 min.", "Our DFT code, r²SCAN DFPT permittivity and Born charges with their ground state (8 atoms, 100 k-points, further k-points of its own for the field's response): 27 s on 16 vCPUs (AMD EPYC).", "Our DFT code, RPA@r²SCAN dielectric matrix at one q-point with its ground state (8 atoms, 4 k-points, 893 empty bands, 150 eV screening cutoff): 17 s on 16 vCPUs (Intel Xeon).", "Our DFT code, DD-RSH-CAM single point (8 atoms, 50 k-points): 39 s on 16 vCPUs (Intel Xeon).", "Our DFT code, DD-RSH-CAM's screened stand-in single point with band energies (8 atoms, 50 k-points, bands at 3 k-points): 67 s on 16 vCPUs (Intel Xeon).", "Its runs, timed or not, include those on the perfect crystal, and any on an element, but not those behind its hull of competing phases."]}}